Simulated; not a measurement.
{"formula": "C12H7CuN6O2", "space_group": "P2_1", "property": "Bader charges", "method": {"name": "r²SCAN+rVV10, with Bader's analysis of the density", "program": "our DFT code", "known_error": "In our tests on over 100 crystals, our DFT code's and VASP's mean charges of an element differed by 0.01 e in the median, and by about 0.3 e at most, in perchlorates, where our DFT code's match a calculation with all the electrons."}, "notes": ["Sites are numbered by element in the order of the structure's list, and are given only where an element's atoms differ by 0.05 e or more.", "A Bader charge is not an oxidation state: in a salt it's usually smaller, and in an alloy it also counts how the atoms share the space.", "Our own script averages the atoms' charges, and gives any maximum of the density on a bond between two like atoms of a non-metal or metalloid to those atoms.", "The remaining notes are on the crystal's structure and ground state.", "r²SCAN+rVV10 puts Cu's and Ag's filled d levels too high, so such a compound's gap is typically 0.6 to 1.1 eV too narrow, and can close."], "values": {"mean_charges_e": {"Cu": 0.94, "C": 0.7, "O": -1.21, "N": -1.35, "H": 0.17}, "charges_of_unlike_sites_e": {"C1": 0.07, "C2": 1.55, "C3": 0.96, "C4": 0.9, "C5": 0.02, "C6": 0.98, "C7": 1.49, "C8": 0.26, "C9": 0.99, "C10": 0.95, "C11": 0.08, "C12": 0.14, "N1": -1.35, "N2": -1.36, "N3": -1.34, "N4": -1.3, "N5": -1.39, "N6": -1.39, "H1": 0.13, "H2": 0.12, "H3": 0.54, "H4": 0.11, "H5": 0.11, "H6": 0.1, "H7": 0.11}, "mean_basin_volumes_Å3": {"Cu": 12.4, "C": 9.1, "O": 18.9, "N": 19.0, "H": 5.6}}, "structure": {"cell": {"a": 5.244, "b": 15.206, "c": 8.202, "beta": 103.57}, "sites": [["Cu", "2a", 0.1311, -0.0056, 0.4134], ["C", "2a", 0.1018, 0.4549, 0.2091], ["C", "2a", 0.1059, 0.7249, 0.1614], ["C", "2a", 0.1967, 0.6463, 0.4986], ["C", "2a", 0.2885, 0.3536, 0.6865], ["C", "2a", 0.3352, 0.7484, 0.3035], ["C", "2a", 0.3557, 0.4638, 0.3215], ["C", "2a", 0.3573, 0.8257, 0.0626], ["C", "2a", 0.3678, 0.7104, 0.4617], ["C", "2a", 0.4051, 0.0494, 0.1366], ["C", "2a", 0.4211, 0.2337, 0.4044], ["C", "2a", 0.426, 0.584, 0.9627], ["C", "2a", 0.4825, 0.8095, 0.2395], ["O", "2a", 0.0651, 0.1713, 0.8359], ["O", "2a", 0.4308, 0.8726, 0.9625], ["N", "2a", 0.0682, 0.592, 0.5384], ["N", "2a", 0.0986, 0.3946, 0.6388], ["N", "2a", 0.1293, 0.7745, 0.0263], ["N", "2a", 0.2493, 0.2521, 0.2927], ["N", "2a", 0.2727, 0.0235, 0.2199], ["N", "2a", 0.4408, 0.9726, 0.589], ["H", "2a", -0.0218, 0.4115, 0.2635], ["H", "2a", 0.0083, 0.5195, 0.188], ["H", "2a", 0.0028, 0.7694, 0.9104], ["H", "2a", 0.1257, 0.4273, 0.0908], ["H", "2a", 0.2268, 0.5592, 0.9152], ["H", "2a", 0.4264, 0.6556, 0.9532], ["H", "2a", 0.5, 0.0655, 0.9062]], "relaxed_in": "r²SCAN+rVV10", "starting_structure": "a measured one from the Crystallography Open Database"}, "ground_state": {"method": "r²SCAN+rVV10", "program": "our DFT code", "energy_above_hull_meV_per_atom": 294, "magnetic_order": "none"}, "notes_on_the_results": {"notes": ["The remaining notes are on the crystal's structure and ground state.", "Its volume ends 7% smaller than in the measured structure from which it began. The calculation leaves out thermal and zero-point expansion."]}, "run_times": {"this_property": ["Our DFT code, r²SCAN+rVV10 single point with Bader charges (56 atoms, 72 k-points): 65 s on 16 vCPUs (AMD EPYC)."]}}